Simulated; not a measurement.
{"formula": "LiMoS2", "space_group": "P-1", "property": "refractive index and optical absorption", "method": {"name": "r²SCAN by independent particles, moved to HSE06's gap, without excitons, local fields, phonons or spin–orbit coupling", "program": "dft", "known_error": "In our tests on 54 crystals with direct gaps over 1.2 eV, it missed the refractive index measured below the gap by 3% on average, while Abbe numbers were about a quarter too high, and absorption near the edge was often only half the measured."}, "notes": ["The onsets share the error of HSE06's gap. In our tests on 150 semiconductors to which it gave 1 to 4 eV, HSE06 missed the measured gap by 0.3 eV on average, and was up to about 1 eV too narrow in ionic ones.", "Coordinates of k are in the reciprocal axes of the conventional cell.", "The remaining notes are on the crystal's structure and ground state.", "The gap in r²SCAN is typically 20 to 30% too narrow, by our tests."], "values": {"refractive_index_at_long_wavelengths": 3.41, "electronic_permittivity": 11.8, "refractive_index_at_589_nm": 4.39, "refractive_index_at_589_nm_by_polarisation": {"at 7° from a": 3.17, "nearly perpendicular to the ab plane": 4.37, "at 6° from b": 5.63}, "birefringence_at_long_wavelengths": 0.93, "birefringence_at_589_nm": 2.459, "abbe_number": null, "onset_of_direct_absorption_at_1_per_μm_eV": 1.68, "onset_above_band_gap_eV": 0.05, "onset_of_direct_absorption_at_10_per_μm_eV": 1.96, "direct_absorption_at_589_nm_per_μm": 20, "efficiency_of_an_ideal_solar_cell_0.5_μm_thick_by_direct_absorption_percent": 28.3}, "structure": {"cell": {"a": 6.261, "b": 6.646, "c": 6.774, "alpha": 61.05, "beta": 89.86, "gamma": 89.76}, "sites": [["Li", "2i", 0.0093, 0.4816, 0.2904], ["Li", "2i", 0.0209, 0.9903, 0.2596], ["Mo", "2i", 0.4965, 0.942, 0.808], ["Mo", "2i", 0.4999, 0.508, 0.7911], ["S", "2i", 0.2272, 0.6558, 0.931], ["S", "2i", 0.2545, 0.1817, 0.8958], ["S", "2i", 0.2804, 0.1535, 0.4294], ["S", "2i", 0.3, 0.678, 0.4091]], "relaxed_in": "r²SCAN", "starting_structure": "a calculated one from the Materials Project"}, "ground_state": {"method": "r²SCAN", "program": "dft", "energy_above_hull_meV_per_atom": 12, "magnetic_order": "none"}, "notes_on_the_results": {"notes": ["Every transition is moved up by 0.45 eV, which makes the least direct gap 1.63 eV, as in HSE06. That is also its band gap.", "The transition across r²SCAN's least direct gap, at the zone-boundary point k = (0.5, 0, 0), is weak: its Kane energy 2|p|²/m is 0.39 eV, as a mean over polarisations. The first transition at that point whose mean Kane energy is 1 eV or more lies 0.72 eV higher.", "Some polarisation reaches 1 per μm at 1.64 eV, and at 1.80 eV all of them do, a spread of 0.16 eV. The first polarisation lies at 52° from c and the last at 23° from a, 88° apart.", "Up to 9 eV, the mean ε₂, smoothed, has peaks of 14 at 2.5 eV and 11 at 5.9 eV.", "Light of 589 nm lies above the direct gap, so the index there is the real part of a complex one, which we haven't tested and which can change fast with the wavelength. The mean index doesn't rise from 656 nm to 486, where it is 4.33 and 3.93, so it has no Abbe number.", "The mean indices, the absorption, its onsets and the efficiency are from n and k averaged over the three principal polarisations, whose permittivities are the eigenvalues of the complex tensor. The electronic permittivity is the mean of those eigenvalues in the static limit, and so needn't be the mean index squared. At 589 nm the three polarisations have indices of 3.18, 4.37 and 5.63, and coefficients 4πk/λ of 4.6, 14 and 41 per μm. The onsets that are given for single polarisations are for linear ones, which needn't be these. Where the polarisations differ much, a real film or powder can be far from their mean, depending on its grains' size and orientation.", "Sunlight (AM1.5G) offers 24.6 mA/cm² above the band gap of 1.63 eV, of which a film 500 nm thick on a mirror, with no reflection at its front, absorbs 23.1. With only the radiative loss of a perfect absorber with that gap, a film's efficiency would be 28.3%."]}, "run_times": {"this_property": ["HSE06 single point with band energies (16 atoms, 64 k-points, bands at 3 k-points): 45 s on 16 vCPUs (AMD EPYC).", "r²SCAN single point with independent-particle optics, 2 runs (16 atoms, 72 k-points): 25 s (1 k-point for the optics, 42 empty bands) and 8.3 min (72 empty bands) on 4 vCPUs (AMD EPYC).", "Together these used 47 vCPU-minutes."]}}